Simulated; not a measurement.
{"formula": "Y4Al2O9", "space_group": "P2_1/c", "property": "infrared spectrum", "method": {"name": "r²SCAN, from the harmonic vibrations at Γ and the Born charges", "program": "dft", "known_error": "In our tests of r²SCAN on 200 measured infrared and Raman lines of 41 crystals, half of the frequencies were within 1.6% and nine in ten within 7%, soft ones worst, but no intensity was compared with a measurement."}, "notes": ["By symmetry, the optical modes are 45Ag + 45Bg, seen in Raman spectra alone; and 44Au + 43Bu, seen in infrared spectra alone.", "Only a few kinds of bond are examined in naming a mode's motion, so it may also stretch others.", "The lines are at their harmonic, transverse frequencies. Stability away from Γ wasn't calculated. Intensities are areas, averaged over directions and for a mole of the formula as it's written. A relative one has the largest as 100, and is null where symmetry forbids the line. Brackets give the direction of the field that is absorbed. Only the main shares of the kinetic energy are given.", "The remaining notes are on the crystal's structure and ground state.", "The gap in r²SCAN is typically 20 to 30% too narrow, by our tests."], "caution": "Some of these results are doubtful; see the notes after them.", "structure": {"cell": {"a": 7.373, "b": 10.47, "c": 11.136, "beta": 108.53}, "sites": [["Y", "4e", 0.0232, 0.0956, 0.3064], ["Y", "4e", 0.1624, 0.621, 0.5845], ["Y", "4e", 0.3394, 0.1272, 0.9382], ["Y", "4e", 0.476, 0.6098, 0.2146], ["Al", "4e", 0.217, 0.1798, 0.6277], ["Al", "4e", 0.3459, 0.6777, 0.886], ["O", "4e", 0.0738, 0.2349, 0.4807], ["O", "4e", 0.0777, 0.506, 0.3932], ["O", "4e", 0.2115, 0.0171, 0.653], ["O", "4e", 0.2107, 0.7366, 0.2526], ["O", "4e", 0.2309, 0.2387, 0.2687], ["O", "4e", 0.304, 0.5185, 0.8389], ["O", "4e", 0.3628, 0.731, 0.0378], ["O", "4e", 0.4334, 0.2391, 0.6163], ["O", "4e", 0.436, 0.5074, 0.608]], "relaxed_in": "r²SCAN", "starting_structure": "a measured one from the Crystallography Open Database"}, "values": {"infrared_active_lines": 87, "strongest_line_cm-1": 339, "its_intensity_km_per_mol": 1000, "total_intensity_km_per_mol": 11531, "highest_polar_longitudinal_frequency_cm-1": 916, "lines": [{"frequency_cm-1": 75, "symmetry": "Bg", "relative_intensity": null, "raman_active": true, "kinetic_energy": "Y 67%, O 30%"}, {"frequency_cm-1": 85, "symmetry": "Ag", "relative_intensity": null, "raman_active": true, "kinetic_energy": "Y 64%, O 30%"}, {"frequency_cm-1": 88, "symmetry": "Bu (⊥ b)", "relative_intensity": 4, "raman_active": false, "kinetic_energy": "Y 64%, O 33%"}, {"frequency_cm-1": 88, "symmetry": "Ag", "relative_intensity": null, "raman_active": true, "kinetic_energy": "Y 59%, O 27%"}, {"frequency_cm-1": 90, "symmetry": "Au (∥ b)", "relative_intensity": 0, "raman_active": false, "kinetic_energy": "Y 89%"}, {"frequency_cm-1": 95, "symmetry": "Au (∥ b)", "relative_intensity": 0, "raman_active": false, "kinetic_energy": "Y 68%, O 30%"}, {"frequency_cm-1": 96, "symmetry": "Bg", "relative_intensity": null, "raman_active": true, "kinetic_energy": "Y 80%, O 15%"}, {"frequency_cm-1": 103, "symmetry": "Ag", "relative_intensity": null, "raman_active": true, "kinetic_energy": "Y 74%, O 22%"}, {"frequency_cm-1": 109, "symmetry": "Bg", "relative_intensity": null, "raman_active": true, "kinetic_energy": "Y 69%, O 28%"}, {"frequency_cm-1": 110, "symmetry": "Au (∥ b)", "relative_intensity": 2, "raman_active": false, "kinetic_energy": "Y 83%"}, {"frequency_cm-1": 111, "symmetry": "Bu (⊥ b)", "relative_intensity": 9, "raman_active": false, "kinetic_energy": "Y 78%, O 18%"}, {"frequency_cm-1": 111, "symmetry": "Ag", "relative_intensity": null, "raman_active": true, "kinetic_energy": "Y 72%, O 24%"}, {"frequency_cm-1": 117, "symmetry": "Au (∥ b)", "relative_intensity": 0, "raman_active": false, "kinetic_energy": "Y 86%"}, {"frequency_cm-1": 119, "symmetry": "Bu (⊥ b)", "relative_intensity": 4, "raman_active": false, "kinetic_energy": "Y 74%, O 22%"}, {"frequency_cm-1": 124, "symmetry": "Ag", "relative_intensity": null, "raman_active": true, "kinetic_energy": "Y 81%, O 15%"}, {"frequency_cm-1": 129, "symmetry": "Bg", "relative_intensity": null, "raman_active": true, "kinetic_energy": "Y 86%"}, {"frequency_cm-1": 131, "symmetry": "Ag", "relative_intensity": null, "raman_active": true, "kinetic_energy": "Y 91%"}, {"frequency_cm-1": 133, "symmetry": "Bg", "relative_intensity": null, "raman_active": true, "kinetic_energy": "Y 85%"}, {"frequency_cm-1": 133, "symmetry": "Bu (⊥ b)", "relative_intensity": 6, "raman_active": false, "kinetic_energy": "Y 79%, O 20%"}, {"frequency_cm-1": 135, "symmetry": "Au (∥ b)", "relative_intensity": 2, "raman_active": false, "kinetic_energy": "Y 47%, O 47%"}, {"frequency_cm-1": 138, "symmetry": "Bu (⊥ b)", "relative_intensity": 0, "raman_active": false, "kinetic_energy": "Y 87%"}, {"frequency_cm-1": 140, "symmetry": "Bg", "relative_intensity": null, "raman_active": true, "kinetic_energy": "Y 88%"}, {"frequency_cm-1": 145, "symmetry": "Ag", "relative_intensity": null, "raman_active": true, "kinetic_energy": "Y 67%, O 24%"}, {"frequency_cm-1": 147, "symmetry": "Bu (⊥ b)", "relative_intensity": 33, "raman_active": false, "kinetic_energy": "O 53%, Y 34%"}, {"frequency_cm-1": 149, "symmetry": "Bu (⊥ b)", "relative_intensity": 12, "raman_active": false, "kinetic_energy": "Y 76%, O 22%"}, {"frequency_cm-1": 152, "symmetry": "Au (∥ b)", "relative_intensity": 0, "raman_active": false, "kinetic_energy": "Y 80%"}, {"frequency_cm-1": 154, "symmetry": "Au (∥ b)", "relative_intensity": 0, "raman_active": false, "kinetic_energy": "Y 92%"}, {"frequency_cm-1": 154, "symmetry": "Ag", "relative_intensity": null, "raman_active": true, "kinetic_energy": "Y 80%, O 15%"}, {"frequency_cm-1": 155, "symmetry": "Bg", "relative_intensity": null, "raman_active": true, "kinetic_energy": "Y 52%, O 45%"}, {"frequency_cm-1": 158, "symmetry": "Ag", "relative_intensity": null, "raman_active": true, "kinetic_energy": "Y 73%, O 21%"}, {"frequency_cm-1": 160, "symmetry": "Au (∥ b)", "relative_intensity": 0, "raman_active": false, "kinetic_energy": "O 57%, Y 37%"}, {"frequency_cm-1": 162, "symmetry": "Bg", "relative_intensity": null, "raman_active": true, "kinetic_energy": "Y 60%, O 34%"}, {"frequency_cm-1": 166, "symmetry": "Au (∥ b)", "relative_intensity": 0, "raman_active": false, "kinetic_energy": "Y 70%, O 26%"}, {"frequency_cm-1": 173, "symmetry": "Bg", "relative_intensity": null, "raman_active": true, "kinetic_energy": "O 50%, Y 31%, Al 19%"}, {"frequency_cm-1": 175, "symmetry": "Ag", "relative_intensity": null, "raman_active": true, "kinetic_energy": "Y 48%, O 41%"}, {"frequency_cm-1": 175, "symmetry": "Bu (⊥ b)", "relative_intensity": 0, "raman_active": false, "kinetic_energy": "Y 68%, O 26%"}, {"frequency_cm-1": 176, "symmetry": "Bu (⊥ b)", "relative_intensity": 10, "raman_active": false, "kinetic_energy": "Y 57%, O 36%"}, {"frequency_cm-1": 181, "symmetry": "Au (∥ b)", "relative_intensity": 0, "raman_active": false, "kinetic_energy": "Y 65%, O 24%"}, {"frequency_cm-1": 184, "symmetry": "Bg", "relative_intensity": null, "raman_active": true, "kinetic_energy": "Y 64%, O 30%"}, {"frequency_cm-1": 184, "symmetry": "Ag", "relative_intensity": null, "raman_active": true, "kinetic_energy": "Y 66%, O 33%"}, {"frequency_cm-1": 186, "symmetry": "Ag", "relative_intensity": null, "raman_active": true, "kinetic_energy": "O 63%, Y 24%"}, {"frequency_cm-1": 192, "symmetry": "Au (∥ b)", "relative_intensity": 0, "raman_active": false, "kinetic_energy": "O 52%, Y 30%, Al 18%"}, {"frequency_cm-1": 200, "symmetry": "Bg", "relative_intensity": null, "raman_active": true, "kinetic_energy": "Y 63%, O 32%"}, {"frequency_cm-1": 203, "symmetry": "Au (∥ b)", "relative_intensity": 0, "raman_active": false, "kinetic_energy": "Y 55%, O 31%"}, {"frequency_cm-1": 204, "symmetry": "Bu (⊥ b)", "relative_intensity": 5, "raman_active": false, "kinetic_energy": "Y 54%, O 44%"}, {"frequency_cm-1": 209, "symmetry": "Bg", "relative_intensity": null, "raman_active": true, "kinetic_energy": "Y 82%, O 16%"}, {"frequency_cm-1": 209, "symmetry": "Ag", "relative_intensity": null, "raman_active": true, "kinetic_energy": "Y 70%, O 21%"}, {"frequency_cm-1": 217, "symmetry": "Au (∥ b)", "relative_intensity": 4, "raman_active": false, "kinetic_energy": "O 54%, Y 43%"}, {"frequency_cm-1": 222, "symmetry": "Bg", "relative_intensity": null, "raman_active": true, "kinetic_energy": "Y 51%, O 43%"}, {"frequency_cm-1": 229, "symmetry": "Bu (⊥ b)", "relative_intensity": 6, "raman_active": false, "kinetic_energy": "Y 45%, O 43%"}, {"frequency_cm-1": 231, "symmetry": "Bg", "relative_intensity": null, "raman_active": true, "kinetic_energy": "Y 68%, O 22%"}, {"frequency_cm-1": 232, "symmetry": "Bu (⊥ b)", "relative_intensity": 20, "raman_active": false, "kinetic_energy": "Y 78%, O 19%"}, {"frequency_cm-1": 233, "symmetry": "Ag", "relative_intensity": null, "raman_active": true, "kinetic_energy": "Y 49%, O 47%"}, {"frequency_cm-1": 236, "symmetry": "Au (∥ b)", "relative_intensity": 32, "raman_active": false, "kinetic_energy": "O 57%, Y 34%"}, {"frequency_cm-1": 238, "symmetry": "Bg", "relative_intensity": null, "raman_active": true, "kinetic_energy": "O 55%, Y 22%, Al 22%"}, {"frequency_cm-1": 247, "symmetry": "Bu (⊥ b)", "relative_intensity": 6, "raman_active": false, "kinetic_energy": "O 50%, Al 29%, Y 21%"}, {"frequency_cm-1": 247, "symmetry": "Au (∥ b)", "relative_intensity": 15, "raman_active": false, "kinetic_energy": "Y 55%, O 36%"}, {"frequency_cm-1": 248, "symmetry": "Ag", "relative_intensity": null, "raman_active": true, "kinetic_energy": "O 58%, Y 31%"}, {"frequency_cm-1": 249, "symmetry": "Ag", "relative_intensity": null, "raman_active": true, "kinetic_energy": "O 60%, Y 29%"}, {"frequency_cm-1": 250, "symmetry": "Bu (⊥ b)", "relative_intensity": 22, "raman_active": false, "kinetic_energy": "Y 53%, O 41%"}, {"frequency_cm-1": 252, "symmetry": "Bg", "relative_intensity": null, "raman_active": true, "kinetic_energy": "O 49%, Y 32%, Al 19%"}, {"frequency_cm-1": 258, "symmetry": "Bu (⊥ b)", "relative_intensity": 6, "raman_active": false, "kinetic_energy": "Y 47%, O 41%"}, {"frequency_cm-1": 259, "symmetry": "Ag", "relative_intensity": null, "raman_active": true, "kinetic_energy": "O 52%, Y 26%, Al 23%"}, {"frequency_cm-1": 266, "symmetry": "Au (∥ b)", "relative_intensity": 9, "raman_active": false, "kinetic_energy": "O 67%, Al 25%", "motion": "stretches Y–O"}, {"frequency_cm-1": 268, "symmetry": "Ag", "relative_intensity": null, "raman_active": true, "kinetic_energy": "O 45%, Y 44%"}, {"frequency_cm-1": 270, "symmetry": "Au (∥ b)", "relative_intensity": 18, "raman_active": false, "kinetic_energy": "O 49%, Y 49%"}, {"frequency_cm-1": 272, "symmetry": "Bu (⊥ b)", "relative_intensity": 3, "raman_active": false, "kinetic_energy": "O 74%, Y 16%", "motion": "bends Al₂O₇ groups"}, {"frequency_cm-1": 275, "symmetry": "Bg", "relative_intensity": null, "raman_active": true, "kinetic_energy": "O 41%, Y 41%, Al 18%"}, {"frequency_cm-1": 279, "symmetry": "Au (∥ b)", "relative_intensity": 56, "raman_active": false, "kinetic_energy": "O 55%, Y 37%"}, {"frequency_cm-1": 280, "symmetry": "Bg", "relative_intensity": null, "raman_active": true, "kinetic_energy": "O 63%, Y 29%", "motion": "bends Al₂O₇ groups"}, {"frequency_cm-1": 282, "symmetry": "Bg", "relative_intensity": null, "raman_active": true, "kinetic_energy": "O 59%, Y 32%"}, {"frequency_cm-1": 284, "symmetry": "Bu (⊥ b)", "relative_intensity": 6, "raman_active": false, "kinetic_energy": "O 67%, Y 28%"}, {"frequency_cm-1": 285, "symmetry": "Ag", "relative_intensity": null, "raman_active": true, "kinetic_energy": "O 69%, Y 23%", "motion": "stretches Y–O"}, {"frequency_cm-1": 299, "symmetry": "Bu (⊥ b)", "relative_intensity": 11, "raman_active": false, "kinetic_energy": "O 66%, Y 17%, Al 17%", "motion": "stretches Y–O"}, {"frequency_cm-1": 302, "symmetry": "Au (∥ b)", "relative_intensity": 0, "raman_active": false, "kinetic_energy": "O 75%, Y 15%", "motion": "stretches Y–O"}, {"frequency_cm-1": 305, "symmetry": "Ag", "relative_intensity": null, "raman_active": true, "kinetic_energy": "O 56%, Y 36%"}, {"frequency_cm-1": 312, "symmetry": "Bg", "relative_intensity": null, "raman_active": true, "kinetic_energy": "O 81%", "motion": "stretches Y–O"}, {"frequency_cm-1": 314, "symmetry": "Bg", "relative_intensity": null, "raman_active": true, "kinetic_energy": "O 65%, Al 25%", "motion": "stretches Y–O"}, {"frequency_cm-1": 315, "symmetry": "Bu (⊥ b)", "relative_intensity": 14, "raman_active": false, "kinetic_energy": "O 75%"}, {"frequency_cm-1": 316, "symmetry": "Ag", "relative_intensity": null, "raman_active": true, "kinetic_energy": "O 82%", "motion": "stretches Y–O"}, {"frequency_cm-1": 316, "symmetry": "Au (∥ b)", "relative_intensity": 12, "raman_active": false, "kinetic_energy": "O 89%", "motion": "stretches Y–O"}, {"frequency_cm-1": 318, "symmetry": "Au (∥ b)", "relative_intensity": 3, "raman_active": false, "kinetic_energy": "O 73%, Al 20%"}, {"frequency_cm-1": 321, "symmetry": "Bu (⊥ b)", "relative_intensity": 78, "raman_active": false, "kinetic_energy": "O 84%", "motion": "stretches Y–O"}, {"frequency_cm-1": 331, "symmetry": "Ag", "relative_intensity": null, "raman_active": true, "kinetic_energy": "O 91%", "motion": "stretches Y–O"}, {"frequency_cm-1": 332, "symmetry": "Bg", "relative_intensity": null, "raman_active": true, "kinetic_energy": "O 88%", "motion": "stretches Y–O"}, {"frequency_cm-1": 334, "symmetry": "Ag", "relative_intensity": null, "raman_active": true, "kinetic_energy": "O 85%", "motion": "stretches Y–O"}, {"frequency_cm-1": 335, "symmetry": "Au (∥ b)", "relative_intensity": 1, "raman_active": false, "kinetic_energy": "O 83%", "motion": "stretches Y–O"}, {"frequency_cm-1": 339, "symmetry": "Au (∥ b)", "relative_intensity": 0, "raman_active": false, "kinetic_energy": "O 82%", "motion": "stretches Y–O"}, {"frequency_cm-1": 339, "symmetry": "Bu (⊥ b)", "relative_intensity": 100, "raman_active": false, "kinetic_energy": "O 83%", "motion": "stretches Y–O"}, {"frequency_cm-1": 343, "symmetry": "Ag", "relative_intensity": null, "raman_active": true, "kinetic_energy": "O 90%", "motion": "stretches Y–O"}, {"frequency_cm-1": 344, "symmetry": "Bu (⊥ b)", "relative_intensity": 23, "raman_active": false, "kinetic_energy": "O 88%", "motion": "bends Al₂O₇ groups"}, {"frequency_cm-1": 347, "symmetry": "Bg", "relative_intensity": null, "raman_active": true, "kinetic_energy": "O 65%, Al 22%", "motion": "stretches Y–O"}, {"frequency_cm-1": 349, "symmetry": "Bu (⊥ b)", "relative_intensity": 40, "raman_active": false, "kinetic_energy": "O 85%", "motion": "bends Al₂O₇ groups"}, {"frequency_cm-1": 353, "symmetry": "Bg", "relative_intensity": null, "raman_active": true, "kinetic_energy": "O 90%", "motion": "stretches Y–O"}, {"frequency_cm-1": 355, "symmetry": "Au (∥ b)", "relative_intensity": 28, "raman_active": false, "kinetic_energy": "O 91%", "motion": "bends Al₂O₇ groups"}, {"frequency_cm-1": 356, "symmetry": "Ag", "relative_intensity": null, "raman_active": true, "kinetic_energy": "O 81%", "motion": "bends Al₂O₇ groups"}, {"frequency_cm-1": 361, "symmetry": "Bu (⊥ b)", "relative_intensity": 11, "raman_active": false, "kinetic_energy": "O 80%, Al 17%", "motion": "bends Al₂O₇ groups"}, {"frequency_cm-1": 361, "symmetry": "Bg", "relative_intensity": null, "raman_active": true, "kinetic_energy": "O 85%", "motion": "bends Al₂O₇ groups"}, {"frequency_cm-1": 365, "symmetry": "Au (∥ b)", "relative_intensity": 3, "raman_active": false, "kinetic_energy": "O 73%, Al 19%", "motion": "bends Al₂O₇ groups"}, {"frequency_cm-1": 366, "symmetry": "Bu (⊥ b)", "relative_intensity": 12, "raman_active": false, "kinetic_energy": "O 81%, Al 16%", "motion": "bends Al₂O₇ groups"}, {"frequency_cm-1": 368, "symmetry": "Ag", "relative_intensity": null, "raman_active": true, "kinetic_energy": "O 75%, Y 16%", "motion": "bends Al₂O₇ groups"}, {"frequency_cm-1": 377, "symmetry": "Au (∥ b)", "relative_intensity": 5, "raman_active": false, "kinetic_energy": "O 89%", "motion": "stretches Y–O"}, {"frequency_cm-1": 380, "symmetry": "Bg", "relative_intensity": null, "raman_active": true, "kinetic_energy": "O 86%", "motion": "bends Al₂O₇ groups"}, {"frequency_cm-1": 382, "symmetry": "Bu (⊥ b)", "relative_intensity": 2, "raman_active": false, "kinetic_energy": "O 93%", "motion": "stretches Y–O"}, {"frequency_cm-1": 388, "symmetry": "Ag", "relative_intensity": null, "raman_active": true, "kinetic_energy": "O 85%", "motion": "stretches Y–O"}, {"frequency_cm-1": 391, "symmetry": "Bg", "relative_intensity": null, "raman_active": true, "kinetic_energy": "O 90%", "motion": "bends Al₂O₇ groups"}, {"frequency_cm-1": 393, "symmetry": "Bu (⊥ b)", "relative_intensity": 49, "raman_active": false, "kinetic_energy": "O 81%, Al 17%", "motion": "bends Al₂O₇ groups"}, {"frequency_cm-1": 394, "symmetry": "Au (∥ b)", "relative_intensity": 4, "raman_active": false, "kinetic_energy": "O 75%, Al 21%", "motion": "bends Al₂O₇ groups"}, {"frequency_cm-1": 398, "symmetry": "Au (∥ b)", "relative_intensity": 24, "raman_active": false, "kinetic_energy": "O 76%, Al 20%", "motion": "stretches Y–O"}, {"frequency_cm-1": 401, "symmetry": "Bg", "relative_intensity": null, "raman_active": true, "kinetic_energy": "O 84%", "motion": "bends Al₂O₇ groups"}, {"frequency_cm-1": 402, "symmetry": "Ag", "relative_intensity": null, "raman_active": true, "kinetic_energy": "O 82%, Al 15%", "motion": "bends Al₂O₇ groups"}, {"frequency_cm-1": 403, "symmetry": "Bg", "relative_intensity": null, "raman_active": true, "kinetic_energy": "O 88%", "motion": "stretches Y–O"}, {"frequency_cm-1": 407, "symmetry": "Ag", "relative_intensity": null, "raman_active": true, "kinetic_energy": "O 82%, Al 16%", "motion": "bends Al₂O₇ groups"}, {"frequency_cm-1": 411, "symmetry": "Au (∥ b)", "relative_intensity": 2, "raman_active": false, "kinetic_energy": "O 74%, Al 23%", "motion": "stretches Y–O"}, {"frequency_cm-1": 416, "symmetry": "Bg", "relative_intensity": null, "raman_active": true, "kinetic_energy": "O 84%", "motion": "bends Al₂O₇ groups"}, {"frequency_cm-1": 421, "symmetry": "Au (∥ b)", "relative_intensity": 5, "raman_active": false, "kinetic_energy": "O 85%", "motion": "stretches Y–O"}, {"frequency_cm-1": 422, "symmetry": "Ag", "relative_intensity": null, "raman_active": true, "kinetic_energy": "O 79%, Al 17%", "motion": "bends Al₂O₇ groups"}, {"frequency_cm-1": 423, "symmetry": "Au (∥ b)", "relative_intensity": 7, "raman_active": false, "kinetic_energy": "O 72%, Al 23%", "motion": "bends Al₂O₇ groups"}, {"frequency_cm-1": 425, "symmetry": "Bg", "relative_intensity": null, "raman_active": true, "kinetic_energy": "O 78%, Al 19%", "motion": "bends Al₂O₇ groups"}, {"frequency_cm-1": 428, "symmetry": "Ag", "relative_intensity": null, "raman_active": true, "kinetic_energy": "O 71%, Al 23%", "motion": "bends Al₂O₇ groups"}, {"frequency_cm-1": 429, "symmetry": "Bu (⊥ b)", "relative_intensity": 3, "raman_active": false, "kinetic_energy": "O 67%, Al 31%", "motion": "bends Al₂O₇ groups"}, {"frequency_cm-1": 441, "symmetry": "Au (∥ b)", "relative_intensity": 0, "raman_active": false, "kinetic_energy": "O 79%, Al 16%", "motion": "bends Al₂O₇ groups"}, {"frequency_cm-1": 442, "symmetry": "Ag", "relative_intensity": null, "raman_active": true, "kinetic_energy": "O 88%", "motion": "bends Al₂O₇ groups"}, {"frequency_cm-1": 452, "symmetry": "Bu (⊥ b)", "relative_intensity": 0, "raman_active": false, "kinetic_energy": "O 66%, Al 28%", "motion": "bends Al₂O₇ groups"}, {"frequency_cm-1": 453, "symmetry": "Ag", "relative_intensity": null, "raman_active": true, "kinetic_energy": "O 68%, Al 29%", "motion": "bends Al₂O₇ groups"}, {"frequency_cm-1": 453, "symmetry": "Bg", "relative_intensity": null, "raman_active": true, "kinetic_energy": "O 75%, Al 22%", "motion": "bends Al₂O₇ groups"}, {"frequency_cm-1": 455, "symmetry": "Bu (⊥ b)", "relative_intensity": 19, "raman_active": false, "kinetic_energy": "O 86%", "motion": "stretches Y–O"}, {"frequency_cm-1": 459, "symmetry": "Bu (⊥ b)", "relative_intensity": 6, "raman_active": false, "kinetic_energy": "O 91%", "motion": "bends Al₂O₇ groups"}, {"frequency_cm-1": 475, "symmetry": "Bg", "relative_intensity": null, "raman_active": true, "kinetic_energy": "O 95%", "motion": "stretches Y–O"}, {"frequency_cm-1": 478, "symmetry": "Au (∥ b)", "relative_intensity": 8, "raman_active": false, "kinetic_energy": "O 83%", "motion": "stretches Y–O"}, {"frequency_cm-1": 483, "symmetry": "Bu (⊥ b)", "relative_intensity": 1, "raman_active": false, "kinetic_energy": "O 91%", "motion": "bends Al₂O₇ groups"}, {"frequency_cm-1": 486, "symmetry": "Ag", "relative_intensity": null, "raman_active": true, "kinetic_energy": "O 86%", "motion": "stretches Y–O"}, {"frequency_cm-1": 490, "symmetry": "Bg", "relative_intensity": null, "raman_active": true, "kinetic_energy": "O 80%, Al 17%", "motion": "bends Al₂O₇ groups"}, {"frequency_cm-1": 498, "symmetry": "Bg", "relative_intensity": null, "raman_active": true, "kinetic_energy": "O 84%", "motion": "stretches Y–O"}, {"frequency_cm-1": 499, "symmetry": "Au (∥ b)", "relative_intensity": 5, "raman_active": false, "kinetic_energy": "O 89%", "motion": "bends Al₂O₇ groups"}, {"frequency_cm-1": 506, "symmetry": "Bu (⊥ b)", "relative_intensity": 0, "raman_active": false, "kinetic_energy": "O 83%", "motion": "bends Al₂O₇ groups"}, {"frequency_cm-1": 507, "symmetry": "Ag", "relative_intensity": null, "raman_active": true, "kinetic_energy": "O 90%", "motion": "bends Al₂O₇ groups"}, {"frequency_cm-1": 513, "symmetry": "Bu (⊥ b)", "relative_intensity": 0, "raman_active": false, "kinetic_energy": "O 84%", "motion": "stretches Y–O"}, {"frequency_cm-1": 531, "symmetry": "Bg", "relative_intensity": null, "raman_active": true, "kinetic_energy": "O 76%, Al 17%", "motion": "bends Al₂O₇ groups"}, {"frequency_cm-1": 532, "symmetry": "Ag", "relative_intensity": null, "raman_active": true, "kinetic_energy": "O 84%", "motion": "stretches Y–O"}, {"frequency_cm-1": 538, "symmetry": "Au (∥ b)", "relative_intensity": 0, "raman_active": false, "kinetic_energy": "O 84%", "motion": "stretches Y–O"}, {"frequency_cm-1": 541, "symmetry": "Bu (⊥ b)", "relative_intensity": 29, "raman_active": false, "kinetic_energy": "O 77%, Al 19%", "motion": "stretches Y–O"}, {"frequency_cm-1": 549, "symmetry": "Ag", "relative_intensity": null, "raman_active": true, "kinetic_energy": "O 89%", "motion": "stretches Y–O"}, {"frequency_cm-1": 555, "symmetry": "Au (∥ b)", "relative_intensity": 1, "raman_active": false, "kinetic_energy": "O 89%", "motion": "bends Al₂O₇ groups"}, {"frequency_cm-1": 566, "symmetry": "Bg", "relative_intensity": null, "raman_active": true, "kinetic_energy": "O 90%", "motion": "stretches Y–O"}, {"frequency_cm-1": 591, "symmetry": "Bu (⊥ b)", "relative_intensity": 0, "raman_active": false, "kinetic_energy": "O 53%, Al 45%", "motion": "stretches Al–O symmetrically"}, {"frequency_cm-1": 601, "symmetry": "Ag", "relative_intensity": null, "raman_active": true, "kinetic_energy": "O 52%, Al 46%", "motion": "stretches Al–O symmetrically"}, {"frequency_cm-1": 603, "symmetry": "Au (∥ b)", "relative_intensity": 6, "raman_active": false, "kinetic_energy": "O 59%, Al 40%", "motion": "stretches Al–O symmetrically"}, {"frequency_cm-1": 607, "symmetry": "Bg", "relative_intensity": null, "raman_active": true, "kinetic_energy": "O 63%, Al 34%", "motion": "stretches Al–O symmetrically"}, {"frequency_cm-1": 702, "symmetry": "Ag", "relative_intensity": null, "raman_active": true, "kinetic_energy": "O 87%", "motion": "stretches Al–O"}, {"frequency_cm-1": 703, "symmetry": "Au (∥ b)", "relative_intensity": 16, "raman_active": false, "kinetic_energy": "O 84%, Al 16%", "motion": "stretches Al–O"}, {"frequency_cm-1": 710, "symmetry": "Bu (⊥ b)", "relative_intensity": 52, "raman_active": false, "kinetic_energy": "O 85%", "motion": "stretches Al–O"}, {"frequency_cm-1": 716, "symmetry": "Bg", "relative_intensity": null, "raman_active": true, "kinetic_energy": "O 85%", "motion": "stretches Al–O"}, {"frequency_cm-1": 735, "symmetry": "Bu (⊥ b)", "relative_intensity": 0, "raman_active": false, "kinetic_energy": "O 76%, Al 23%", "motion": "stretches Al–O"}, {"frequency_cm-1": 746, "symmetry": "Ag", "relative_intensity": null, "raman_active": true, "kinetic_energy": "O 77%, Al 23%", "motion": "stretches Al–O"}, {"frequency_cm-1": 747, "symmetry": "Bg", "relative_intensity": null, "raman_active": true, "kinetic_energy": "O 71%, Al 29%", "motion": "stretches Al–O"}, {"frequency_cm-1": 750, "symmetry": "Ag", "relative_intensity": null, "raman_active": true, "kinetic_energy": "O 61%, Al 39%", "motion": "stretches Al–O antisymmetrically"}, {"frequency_cm-1": 755, "symmetry": "Au (∥ b)", "relative_intensity": 82, "raman_active": false, "kinetic_energy": "O 70%, Al 30%", "motion": "stretches Al–O antisymmetrically"}, {"frequency_cm-1": 764, "symmetry": "Au (∥ b)", "relative_intensity": 0, "raman_active": false, "kinetic_energy": "O 75%, Al 24%", "motion": "stretches Al–O"}, {"frequency_cm-1": 770, "symmetry": "Bu (⊥ b)", "relative_intensity": 17, "raman_active": false, "kinetic_energy": "O 74%, Al 26%", "motion": "stretches Al–O"}, {"frequency_cm-1": 774, "symmetry": "Bg", "relative_intensity": null, "raman_active": true, "kinetic_energy": "O 85%", "motion": "stretches Al–O"}, {"frequency_cm-1": 785, "symmetry": "Au (∥ b)", "relative_intensity": 18, "raman_active": false, "kinetic_energy": "O 75%, Al 24%", "motion": "stretches Al–O"}, {"frequency_cm-1": 785, "symmetry": "Bu (⊥ b)", "relative_intensity": 100, "raman_active": false, "kinetic_energy": "O 66%, Al 34%", "motion": "stretches Al–O antisymmetrically"}, {"frequency_cm-1": 788, "symmetry": "Ag", "relative_intensity": null, "raman_active": true, "kinetic_energy": "O 70%, Al 30%", "motion": "stretches Al–O antisymmetrically"}, {"frequency_cm-1": 798, "symmetry": "Au (∥ b)", "relative_intensity": 5, "raman_active": false, "kinetic_energy": "O 60%, Al 40%", "motion": "stretches Al–O antisymmetrically"}, {"frequency_cm-1": 800, "symmetry": "Bg", "relative_intensity": null, "raman_active": true, "kinetic_energy": "O 60%, Al 40%", "motion": "stretches Al–O antisymmetrically"}, {"frequency_cm-1": 815, "symmetry": "Ag", "relative_intensity": null, "raman_active": true, "kinetic_energy": "O 65%, Al 35%", "motion": "stretches Al–O antisymmetrically"}, {"frequency_cm-1": 815, "symmetry": "Bu (⊥ b)", "relative_intensity": 3, "raman_active": false, "kinetic_energy": "O 67%, Al 33%", "motion": "stretches Al–O antisymmetrically"}, {"frequency_cm-1": 817, "symmetry": "Ag", "relative_intensity": null, "raman_active": true, "kinetic_energy": "O 66%, Al 34%", "motion": "stretches Al–O"}, {"frequency_cm-1": 830, "symmetry": "Bg", "relative_intensity": null, "raman_active": true, "kinetic_energy": "O 57%, Al 43%", "motion": "stretches Al–O antisymmetrically"}, {"frequency_cm-1": 854, "symmetry": "Bg", "relative_intensity": null, "raman_active": true, "kinetic_energy": "O 65%, Al 34%", "motion": "stretches Al–O antisymmetrically"}, {"frequency_cm-1": 862, "symmetry": "Bu (⊥ b)", "relative_intensity": 8, "raman_active": false, "kinetic_energy": "O 63%, Al 36%", "motion": "stretches Al–O antisymmetrically"}, {"frequency_cm-1": 879, "symmetry": "Au (∥ b)", "relative_intensity": 18, "raman_active": false, "kinetic_energy": "O 63%, Al 37%", "motion": "stretches Al–O antisymmetrically"}, {"frequency_cm-1": 899, "symmetry": "Ag", "relative_intensity": null, "raman_active": true, "kinetic_energy": "O 84%, Al 16%", "motion": "stretches Al–O antisymmetrically"}, {"frequency_cm-1": 900, "symmetry": "Bu (⊥ b)", "relative_intensity": 24, "raman_active": false, "kinetic_energy": "O 83%, Al 16%", "motion": "stretches Al–O antisymmetrically"}, {"frequency_cm-1": 901, "symmetry": "Au (∥ b)", "relative_intensity": 2, "raman_active": false, "kinetic_energy": "O 82%, Al 18%", "motion": "stretches Al–O antisymmetrically"}, {"frequency_cm-1": 901, "symmetry": "Bg", "relative_intensity": null, "raman_active": true, "kinetic_energy": "O 84%, Al 16%", "motion": "stretches Al–O antisymmetrically"}]}, "ground_state": {"method": "r²SCAN", "program": "dft", "energy_above_hull_meV_per_atom": 20, "magnetic_order": "none"}, "notes_on_the_results": {"notes": ["The second strongest line, at 785 cm⁻¹, is 100% as strong as the strongest, so a small error could make them change places.", "The Born charges, as means over directions and each element's atoms, are 3.69 for Y, 2.58 for Al and −2.21 for O. A line's dipole needn't follow from the mean Born charges, since their principal values run from 2.13 to 3.08 for Al and from −2.62 to −1.54 for O."]}, "run_times": {"this_property": ["r²SCAN DFPT Γ-point phonons, permittivity and Born charges with their ground state (60 atoms, 12 k-points, further k-points of its own for the field's response): 4.7 min on 16 vCPUs (AMD EPYC)."]}}